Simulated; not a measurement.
{"material": "amorphous Si₇₁Al₂₉ oxide", "nominal_atomic_percent": {"Al": 10.16, "O": 64.97, "Si": 24.87}, "how_its_cells_were_made": "The learned potential PET-MAD-S 1.6 cooled 6 melts of about 99 atoms (starting temperature 4100 to 4500 K) at 90 to 99 K/ps, with its pressure corrected to DFT's, to 45% of their starting temperature, and then to 300 K in a few ps. VASP, in r²SCAN+rVV10 without spin, then relaxed each glass's atoms and volume at 0 K. Springs kept the hot anions from pairing. So fast a quench leaves more disorder than a real glass has, and the composition may really crystallise or unmix.", "cell": "Number 6 of 6. One cell's values scatter about the glass's.", "atoms_in_the_cell": {"Al": 10, "O": 63, "Si": 24}, "structure": {"method": "A learned potential's quench, last relaxed in r²SCAN+rVV10 by our DFT code.", "cubic_cell_side_angstrom": 11.085, "positions_angstrom": {"Al": [[6.05, 7.86, 6.65], [3.95, 6.38, 4.63], [10.79, 5.19, 10.48], [10.58, 2.83, 3.32], [0.74, 4.93, 4.62], [5.34, 10.82, 6.25], [5.15, 2.16, 2.38], [5.51, 11.04, 0.66], [2.67, 9.3, 5.05], [5.94, 7.75, 3.41]], "O": [[9.9, 3.39, 1.82], [0.6, 5.68, 0.79], [9.86, 4.04, 7.22], [0.51, 5.21, 8.97], [7.03, 6.17, 1.03], [3.84, 3.28, 7.83], [0.63, 10.59, 1.41], [2.88, 7.68, 4.77], [0.79, 1.07, 10.54], [2.06, 7.5, 7.81], [10.42, 3.19, 10.29], [9.59, 1.08, 0.62], [1.19, 3.36, 3.65], [9.55, 6.63, 1.99], [6.26, 2.27, 3.68], [0.44, 6.15, 3.52], [2.92, 5.09, 4.0], [9.2, 5.89, 10.6], [1.36, 2.64, 8.53], [0.09, 9.81, 3.93], [5.54, 7.28, 5.06], [10.17, 3.97, 4.61], [0.79, 8.08, 1.91], [6.67, 9.56, 6.24], [8.9, 8.24, 5.81], [3.41, 1.22, 9.41], [8.38, 8.34, 0.53], [8.85, 10.7, 5.09], [0.94, 5.18, 6.31], [7.94, 3.04, 11.06], [5.55, 3.82, 5.79], [6.06, 1.24, 6.06], [4.81, 8.85, 2.65], [4.59, 0.33, 2.25], [10.04, 6.61, 7.46], [7.44, 8.4, 3.0], [10.29, 1.19, 3.61], [7.33, 7.08, 7.47], [4.7, 10.35, 10.44], [5.65, 4.0, 10.05], [4.26, 10.33, 4.81], [10.14, 10.16, 10.23], [0.13, 9.4, 8.05], [5.94, 3.92, 1.59], [5.21, 6.17, 2.95], [4.58, 7.87, 7.5], [3.76, 5.57, 6.45], [3.09, 3.7, 10.27], [4.42, 5.71, 0.48], [8.45, 5.59, 5.63], [7.99, 2.94, 5.59], [9.19, 10.16, 2.43], [3.59, 2.8, 2.66], [2.46, 9.92, 3.23], [6.95, 10.4, 1.2], [3.85, 5.86, 9.02], [2.51, 9.81, 9.09], [4.61, 10.68, 7.76], [5.7, 1.76, 0.62], [8.77, 10.15, 7.74], [2.04, 9.88, 6.48], [10.35, 0.99, 8.47], [3.15, 2.99, 5.35]], "Si": [[4.13, 10.17, 3.16], [2.8, 3.49, 3.82], [10.82, 0.09, 0.22], [7.96, 9.31, 1.78], [8.68, 6.86, 6.64], [10.96, 5.27, 7.52], [4.22, 4.85, 10.2], [0.16, 2.0, 9.37], [3.84, 10.75, 9.15], [6.46, 2.54, 5.24], [9.83, 10.76, 3.79], [9.06, 4.1, 5.8], [4.05, 3.89, 6.37], [1.71, 9.12, 7.86], [9.43, 2.67, 0.49], [0.09, 6.58, 2.04], [5.64, 5.56, 1.53], [8.55, 6.74, 0.71], [0.94, 9.52, 2.56], [2.92, 2.67, 9.01], [8.34, 9.69, 6.23], [3.49, 6.73, 7.72], [10.12, 10.43, 8.61], [6.37, 3.18, 0.16]]}}, "density": {"method": "The volume that VASP's r²SCAN+rVV10 gave after the learned potential's quench.", "known_error": "It was 4% from the measured density (root mean square) in 45 oxide glasses and dense films.", "g_per_cm3": 2.38}, "thermal_conductivity": {"method": "Calculated by the harmonic theory of Allen and Feldman, in r²SCAN+rVV10 without spin, by our plane-wave PAW DFT code. That relaxed the cell's atoms again at its volume, to 0.003 eV/Å, and found its force constants by perturbation theory, at 500 eV and Γ. They were interpolated to 4×4×4 wavevectors, with the long-ranged forces of the Born charges. A mode's diffusivity sums its couplings to the others by the heat flux, and we gave that sum's delta function a Gaussian's standard deviation of 1.5 meV, which is four spacings of the lower half of the modes. The modes have Bose–Einstein statistics, and the structure is frozen at every temperature. Anharmonicity, the long free paths of sound waves, any electrons' heat and a film's interfaces are left out.", "known_error": "It usually reads low, and it failed its check on films. For about 55 bulk oxide glasses at room temperature, it gave a median 0.8 of the measured value, and 0.65 to 1.1 for eight in ten. About a quarter of those were measured as diffusivities, which we multiplied by our own heat capacities. For 19 oxide and nitride films the median was 0.8 too, but that range was 0.5 to 1.6, and it predicted the changes between one laboratory's films no better than assuming none. In–Zn and In–Ga–Zn oxides read 0.45 to 0.75, and no oxide of Hf or Zr could be checked. Other temperatures are nearly unchecked, and the cold values can be much lower still, as Si₃N₄'s was at 100 K.", "at_300_k_w_per_m_k": 0.904, "along_x_y_and_z_at_300_k_w_per_m_k": [0.955, 0.927, 0.83], "by_temperature_w_per_m_k": {"100 K": 0.432, "150 K": 0.61, "200 K": 0.737, "250 K": 0.832, "300 K": 0.904, "400 K": 1.01, "500 K": 1.07, "600 K": 1.11}}, "dielectric_response": {"method": "Perturbation theory in r²SCAN+rVV10 by our DFT code, on a shifted 2×2×2 mesh, with the ions' part from the harmonic modes at Γ. One soft mode can dominate that part in a cell.", "known_error": "These weren't themselves checked against measurements. In 356 oxide cells both constants were a median 2% above those of a method in VASP, whose static constant erred by about 25% against measured oxides. That one was 1.6 to 1.8 times too high for five of nine films with much La or Zr, and only 0.4 to 0.6 of the four highest measured constants, those of Nb₂O₅, SrTa₂O₆, LaLuO₃ and a bismuth borate.", "electronic_dielectric_constant": 2.27, "static_dielectric_constant": 5.57, "mean_born_charges_e": {"Al": 2.68, "O": -1.64, "Si": 3.18}}, "run_times": ["r²SCAN+rVV10 relaxation, perturbation theory with a field and Allen–Feldman sums in our DFT code (97 atoms): 384 s on 16 vCPUs (AMD EPYC)."]}